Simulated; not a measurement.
{"formula": "BaCaTe2", "space_group": "Pmmn", "property": "Bader charges", "method": {"name": "r²SCAN+rVV10, with Bader's analysis of the density", "program": "our DFT code", "known_error": "In our tests on over 100 crystals, our DFT code's and VASP's mean charges of an element differed by 0.01 e in the median, and by about 0.3 e at most, in perchlorates, where our DFT code's match a calculation with all the electrons."}, "notes": ["A Bader charge is not an oxidation state: in a salt it's usually smaller, and in an alloy it also counts how the atoms share the space.", "Our own script averages the atoms' charges, and gives any maximum of the density on a bond between two like atoms of a non-metal or metalloid to those atoms.", "The values leave out spin–orbit coupling.", "The remaining notes are on the crystal's structure and ground state.", "The gap in r²SCAN+rVV10 is typically 20 to 30% too narrow, by our tests.", "With spin–orbit coupling a gap in r²SCAN+rVV10 is usually too narrow, so it needn't be nearer the real one than the gap without."], "caution": "The crystal's structure or ground state is in some doubt; see the notes after the results.", "structure": {"origin_choice": 2, "cell": {"a": 4.689, "b": 6.768, "c": 9.477}, "sites": [["Ba", "2a", 0.25, 0.25, 0.1304], ["Ca", "2a", 0.25, 0.25, 0.6202], ["Te", "2b", 0.25, 0.75, 0.1448], ["Te", "2b", 0.25, 0.75, 0.6054]], "relaxed_in": "r²SCAN+rVV10", "starting_structure": "a calculated one from the Alexandria database"}, "values": {"mean_charges_e": {"Ba": 1.39, "Ca": 1.5, "Te": -1.44}, "mean_basin_volumes_Å3": {"Ba": 28.6, "Ca": 15.7, "Te": 53.1}}, "ground_state": {"method": "r²SCAN+rVV10", "program": "our DFT code", "energy_above_hull_meV_per_atom": 39, "magnetic_order": "none"}, "notes_on_the_results": {"notes": ["The remaining notes are on the crystal's structure and ground state.", "Another structure of this formula, one from Alexandria in space group R-3m, lies 13 meV per atom below the crystal."]}, "run_times": {"this_property": ["Our DFT code, r²SCAN+rVV10 single point with Bader charges (8 atoms, 120 k-points): 22 s on 4 vCPUs (AMD EPYC)."]}}